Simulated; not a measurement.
{"formula": "C10H16O", "space_group": "P2_1", "property": "Bader charges", "method": {"name": "r²SCAN+rVV10, with Bader's analysis of the density", "program": "our DFT code", "known_error": "In our tests on over 100 crystals, our DFT code's and VASP's mean charges of an element differed by 0.01 e in the median, and by about 0.3 e at most, in perchlorates, where our DFT code's match a calculation with all the electrons."}, "notes": ["Sites are numbered by element in the order of the structure's list, and are given only where an element's atoms differ by 0.05 e or more.", "A Bader charge is not an oxidation state: in a salt it's usually smaller, and in an alloy it also counts how the atoms share the space.", "Our own script averages the atoms' charges, and gives any maximum of the density on a bond between two like atoms of a non-metal or metalloid to those atoms.", "The remaining notes are on the crystal's structure and ground state.", "In a crystal of molecules, the gap in r²SCAN+rVV10 was typically 35 to 45% narrower than by G₀W₀ in our tests."], "structure": {"cell": {"a": 5.905, "b": 10.03, "c": 6.99, "beta": 91.87}, "sites": [["C", "2a", 0.0085, 0, 0.1378], ["C", "2a", 0.034, 0.1191, 0.276], ["C", "2a", 0.091, 0.0486, 0.469], ["C", "2a", 0.1229, 0.4946, 0.4391], ["C", "2a", 0.2236, 0.1308, 0.6182], ["C", "2a", 0.2337, 0.9306, 0.4019], ["C", "2a", 0.2436, 0.9395, 0.1858], ["C", "2a", 0.2474, 0.1845, 0.1977], ["C", "2a", 0.3171, 0.8148, 0.0853], ["C", "2a", 0.4003, 0.0633, 0.1574], ["H", "2a", 0.0088, 0.5307, 1.0119], ["H", "2a", 0.0754, 0.4346, 0.3138], ["H", "2a", 0.111, 0.6859, 0.7158], ["H", "2a", 0.1303, 0.4321, 0.8312], ["H", "2a", 0.1182, 0.2127, 0.6681], ["H", "2a", 0.2259, 0.4318, 0.5352], ["H", "2a", 0.2276, 0.5781, 0.3941], ["H", "2a", 0.1989, 0.7328, 0.107], ["H", "2a", 0.2022, 0.2375, 0.0652], ["H", "2a", 0.2685, 0.0674, 0.7407], ["H", "2a", 0.3286, 0.8318, 0.9314], ["H", "2a", 0.329, 0.256, 0.2946], ["H", "2a", 0.3794, 0.173, 0.5645], ["H", "2a", 0.4606, 0.0621, 0.0113], ["H", "2a", 0.4834, 0.7826, 0.1409], ["H", "2a", 0.4501, 0.5601, 0.7468], ["O", "2a", 0.3239, 0.8474, 0.505]], "relaxed_in": "r²SCAN+rVV10", "starting_structure": "a measured one from the Crystallography Open Database"}, "values": {"mean_charges_e": {"C": 0.1, "H": 0.02, "O": -1.22}, "charges_of_unlike_sites_e": {"C1": -0.02, "C2": 0.01, "C3": 0.03, "C4": -0.03, "C5": -0.03, "C6": 1.01, "C7": 0.02, "C8": 0.0, "C9": -0.01, "C10": -0.02}, "mean_basin_volumes_Å3": {"C": 8.1, "H": 6.6, "O": 18.7}}, "ground_state": {"method": "r²SCAN+rVV10", "program": "our DFT code", "energy_above_hull_meV_per_atom": 94, "magnetic_order": "none"}, "notes_on_the_results": {"notes": ["The remaining notes are on the crystal's structure and ground state.", "Its volume ends 7% smaller than in the measured structure from which it began. The calculation leaves out thermal and zero-point expansion."]}, "run_times": {"this_property": ["Our DFT code, r²SCAN+rVV10 single point with Bader charges (54 atoms, 96 k-points): 23 s on 16 vCPUs (AMD EPYC)."]}}